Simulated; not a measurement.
{"formula": "PbAs2O4", "space_group": "P2_1/c", "property": "effective masses", "method": {"name": "r²SCAN without spin–orbit coupling or phonons, as the bare bands' conductivity masses, averaged over each edge's carriers at 300 K", "program": "The DFT code and BoltzTraP2 26.3.1", "known_error": "Without spin–orbit coupling, masses in compounds of Tl, Pb, Bi, Po or At can be far off, and in our tests on two lead chalcogenides were about four times the measured ones or more."}, "notes": ["A carrier's mass is the harmonic mean over directions.", "The distance to the next band is the least at one k-point, among the states within 0.1 eV of the edge.", "Spin–orbit coupling on its heavy atoms can change the masses markedly.", "Coordinates of k are in the reciprocal axes of the conventional cell.", "The remaining notes are on the crystal's structure and ground state.", "The gap in r²SCAN is typically 20 to 30% too narrow, by our tests.", "With spin–orbit coupling a gap in r²SCAN is usually too narrow, so it needn't be nearer the real one than the gap without."], "caution": "The crystal's structure or ground state is in some doubt; see the notes after the results.", "structure": {"cell": {"a": 7.128, "b": 11.976, "c": 6.241, "beta": 113.54}, "sites": [["Pb", "4e", 0.0145, 0.1545, 0.0875], ["As", "4e", 0.293, 0.0843, 0.7062], ["As", "4e", 0.3765, 0.6419, 0.998], ["O", "4e", 0.1834, 0.7274, 0.8104], ["O", "4e", 0.1887, 0.1962, 0.5181], ["O", "4e", 0.2106, 0.5241, 0.9833], ["O", "4e", 0.4445, 0.5907, 0.762]], "relaxed_in": "r²SCAN", "starting_structure": "a measured one from the Crystallography Open Database"}, "values": {"electron_mass_mₑ": 0.94, "electron_masses_by_direction_mₑ": {"along b": 0.65, "at 17° from a": 0.85, "at 17° from the normal to the ab plane": 2.1}, "electron_density_of_states_mass_mₑ": 1.0, "effective_density_of_conduction_states_at_300_K_per_cm3": 2.6e+19, "conduction_bottom_at": "zone-boundary point k = (0.5, 0, 0)", "distance_to_the_next_conduction_band_eV": 0.24, "hole_mass_mₑ": 1.5, "hole_masses_by_direction_mₑ": {"along c": 0.72, "normal to the bc plane": 2.3, "along b": 6.1}, "hole_density_of_states_mass_mₑ": 2.1, "effective_density_of_valence_states_at_300_K_per_cm3": 7.5e+19, "valence_top_at": "zone-boundary point k = (0.5, 0, 0)", "distance_to_the_next_valence_band_eV": 0.0}, "ground_state": {"method": "r²SCAN", "program": "dft", "energy_above_hull_meV_per_atom": 0, "magnetic_order": "none"}, "notes_on_the_results": {"notes": ["The remaining notes are on the crystal's structure and ground state.", "The ground state's band edges weren't searched for again with spin–orbit coupling, so its gap with that may be too wide."]}, "run_times": {"this_property": ["r²SCAN single point with band energies, 5 runs (28 atoms, 18 k-points): from 15 s (bands at 44 k-points) to 89 s (bands at 320 k-points) on 16 vCPUs (AMD EPYC), summing to 4.1 min.", "BoltzTraP2, band interpolation and Boltzmann transport (28 atoms, 6 bands, 509 irreducible k-points): 5 s on 4 vCPUs (Intel Xeon).", "Together these used 65 vCPU-minutes."]}}